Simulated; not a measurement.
{"formula": "Rb2Cr2O7", "space_group": "C2/c", "property": "effective masses", "method": {"name": "r²SCAN without spin–orbit coupling or phonons, as the bare bands' conductivity masses, averaged over each edge's carriers at 300 K", "program": "The DFT code and BoltzTraP2 26.3.1"}, "notes": ["A carrier's mass is the harmonic mean over directions.", "The distance to the next band is the least at one k-point, among the states within 0.1 eV of the edge.", "A density-of-states mass gives the effective density of states at 300 K, and can lie under the conductivity mass where a band isn't parabolic.", "Values are capped at 50 mₑ. A heavier mass is only rough, and the interpolation's noise can make it far too light.", "Coordinates of k are in the reciprocal axes of the conventional cell.", "The remaining notes are on the crystal's structure and ground state.", "In a chromate or an alkali metal's vanadate, the gap in r²SCAN can be too wide, as four were by 15 to 23% in our tests."], "caution": "Some of these results are doubtful; see the notes after them.", "structure": {"cell": {"a": 13.326, "b": 7.605, "c": 7.712, "beta": 91.57}, "sites": [["Rb", "8f", 0.1461, 0.1453, 0.3516], ["Cr", "8f", 0.101, 0.3289, 0.859], ["O", "4e", 0, 0.5632, 0.25], ["O", "8f", 0.0585, 0.2016, 0.0073], ["O", "8f", 0.1583, 0.2093, 0.7203], ["O", "8f", 0.1763, 0.4737, 0.9397]], "relaxed_in": "r²SCAN", "starting_structure": "a measured one from the Crystallography Open Database"}, "values": {"electron_mass_mₑ": 18, "electron_masses_by_direction_mₑ": {"at 28° from the normal to the ab plane": 13, "along [10−1]": 18, "along b": 29}, "electron_density_of_states_mass_mₑ": 17, "effective_density_of_conduction_states_at_300_K_per_cm3": 1.8e+21, "conduction_bottom_at": "Γ", "distance_to_the_next_conduction_band_eV": 0.0, "hole_mass_mₑ": 27, "hole_masses_by_direction_mₑ": {"along b": 21, "at 2° from the normal to the ab plane": 21, "at 2° from a": "over 50"}, "hole_density_of_states_mass_mₑ": 22, "effective_density_of_valence_states_at_300_K_per_cm3": 2.5e+21, "valence_top_at": "near k = (0.22, 0.42, 0.18)", "distance_to_the_next_valence_band_eV": 0.0}, "ground_state": {"method": "r²SCAN", "program": "dft", "energy_above_hull_meV_per_atom": 0, "magnetic_order": "none"}, "notes_on_the_results": {"notes": ["The conduction band comes within 0.02 eV of its bottom at a point near k = (0.01, 0.47, 0.05) too.", "The valence band comes within 0.02 eV of its top at a point near k = (0.01, 0.47, 0.05) too.", "Holes, whose edge lies at a point near k = (0.22, 0.42, 0.18): 20.8 mₑ along b, 21.0 at 2° from the normal to the ab plane and 71 at 2° from a, with a harmonic mean of 27.3. Their band comes within 0.02 eV of that edge at a point near k = (0.01, 0.47, 0.05), where the gap counts as direct. Their density-of-states mass, with all bands and valleys, is 21.6 mₑ. At the edge's own wavevector, the next band lies 0.08 eV lower. Among the states within 0.1 eV of the edge, that vertical distance falls to zero."], "on_the_method": {"known_error": "We have no test on bands as narrow as its electrons' and holes', whose masses depend strongly on the functional, and whose real carriers often hop as small polarons."}}, "run_times": {"this_property": ["r²SCAN single point with band energies, 5 runs (22 atoms, 3×3×3 k-mesh): from 7 s (bands at 17 k-points) to 25 s (bands at 320 k-points) on 16 vCPUs (AMD EPYC), summing to 89 s.", "r²SCAN single point with band energies (22 atoms, 3×3×3 k-mesh, bands at 1 k-point): 12 s on 4 vCPUs (AMD EPYC).", "BoltzTraP2, band interpolation and Boltzmann transport (22 atoms, 13 bands, 312 irreducible k-points): 10 s on 4 vCPUs (AMD EPYC).", "Together these used 25 vCPU-minutes."]}}